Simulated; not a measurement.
{"formula": "MgFe3Ru3P4", "space_group": "P-6m2", "property": "relaxed structure and formation energy", "method": {"name": "r²SCAN", "program": "dft", "known_error": "On magnetic metals in our tests, it missed measured formation enthalpies by 0.08 eV per atom and volumes by 2% on average. Its competing phases and elements may have used any of our builds. Put on one zero, their energies agreed within 0.13 meV per atom in nine of ten, but about one magnetic run in fifty ended in another state."}, "notes": ["A learned potential took the relaxation's first steps, and DFT finished it. No distortion of lower symmetry was looked for, except any that an order of spins or orbitals brings, so the crystal may be unstable against one.", "The hull is built from a list of measured and predicted phases of these elements, in the same method. Most of those were relaxed by a learned potential and then loosely by DFT, which in a few left the potential's cell as it was.", "In our tests the cohesive energies of 22 transition metals missed by 0.4 eV per atom on average, and a compound carries its elements' errors in proportion.", "The states at the Fermi level are averaged over about 0.1 eV.", "A label such as P1 counts that element's sites, in the structure's order.", "Our list of phases has no other structure of this formula, so none was compared.", "r²SCAN puts the magnetic metals Cr, Fe and Co too low in energy beside many of their compounds, so one that has been made can seem unstable, most of all where that element is among its competing phases. In our tests, the formation energies of CoSb, Co₂P, Zr₂Co, HfCo₂, FeGe, FeSi and Cr₃Si lay about 0.1 to 0.2 eV per atom above measured ones, but those of Pt's alloys with Cr or Fe (CrPt₃, FePt, FePt₃ and Fe₃Pt) lay about as far below.", "r²SCAN can give a metal moments that are too large, or that the real one lacks, and can choose the wrong order."], "structure": {"cell": {"a": 7.034, "c": 3.345}, "sites": [["Mg", "1a", 0, 0, 0], ["Fe", "3j", 0.547, 0.453, 0], ["Ru", "3k", 0.1972, 0.8028, 0.5], ["P", "1c", "1/3", "2/3", 0], ["P", "3k", 0.8192, 0.1808, 0.5]], "relaxed_in": "r²SCAN", "before_relaxation": {"source": "a calculated one from the Open Quantum Materials Database", "space_group": "P-6m2", "cell": {"a": 6.948, "c": 3.321}, "sites": [["Mg", "1a", 0, 0, 0], ["Fe", "3j", 0.5444, 0.4556, 0], ["Ru", "3k", 0.1944, 0.8056, 0.5], ["P", "1c", "1/3", "2/3", 0], ["P", "3k", 0.8067, 0.1933, 0.5]]}}, "values": {"formation_energy_eV_per_atom": -0.522, "energy_above_hull_meV_per_atom": 17, "cohesive_energy_eV_per_atom": 4.9, "band_gap_eV": 0.0, "states_at_fermi_level_per_eV_per_atom": 0.4, "unenhanced_sommerfeld_coefficient_mJ_per_K2_per_mol_of_atoms": 0.95, "density_g_per_cm3": 7.17, "volume_Å3_per_atom": 13.03, "magnetic_order": "antiferromagnetic", "kind_of_order_is_decided_in_this_method": true, "net_moment_μB_per_formula_unit": 0.0, "dimensions_of_bonding": 3, "is_polar": false, "nearest_neighbours_Å": {"Ru–P": 2.31, "Fe–P": 2.38, "Mg–P": 2.77}, "neighbours": {"Mg": "6 P at 2.77 Å and 6 Ru at 2.93 Å [MgP₆ trigonal prism]", "Fe": "5 P (4 at 2.38 and 1 at 2.60 Å), 2 Fe at 2.52 Å and 4 Ru at 2.83 Å", "Ru": "4 P (2 at 2.31 and 2 at 2.36 Å), 4 Fe at 2.83 Å, 2 Ru at 2.87 Å and 2 Mg at 2.93 Å [RuP₄ tetrahedron, angles 90 to 113°]", "P1": "6 Ru at 2.36 Å and 3 Fe at 2.60 Å", "P2": "2 Ru at 2.31 Å, 4 Fe at 2.38 Å and 2 Mg at 2.77 Å"}, "shortest_distances_of_other_pairs_Å": {"Mg–Mg": 3.34, "Mg–Fe": 3.56}, "lowest_mixture_of_other_formulas": [{"formula": "MgRu2P2", "space_group": "I4/mmm", "share_of_atoms": 0.455, "formation_energy_eV_per_atom": -0.723, "structure_is_by_analogy": true}, {"formula": "Fe3P", "space_group": "I-4", "share_of_atoms": 0.364, "formation_energy_eV_per_atom": -0.264, "structure_is_from": "the Materials Project"}, {"formula": "RuP", "space_group": "Pnma", "share_of_atoms": 0.182, "formation_energy_eV_per_atom": -0.631, "structure_is_from": "the Materials Project"}], "energy_above_that_mixture_meV_per_atom": 17}, "notes_on_the_results": {"notes": ["Through its 6 P, Mg shares faces with 2 Mg, edges with 6 Fe and 6 Ru, and corners with 12 Fe. Through its 5 P, Fe shares edges with 2 Mg, 4 Fe and 4 Ru, and corners with 4 Mg, 6 Fe (Fe–P–Fe 120 to 123°) and 6 Ru. Through its 4 P, Ru shares edges with 2 Mg, 4 Fe and 2 Ru, and corners with 6 Fe and 8 Ru (Ru–P–Ru 90 to 139°).", "The formation energy is relative to hcp Mg, ferromagnetic bcc Fe, hcp Ru and black P (measured enthalpies usually start from red P or else from white P, which lies higher)."]}, "run_times": {"relaxation_and_ground_state": ["The learned potential PET-OMat, first guess at the structure, which DFT may not use (11 atoms): 12 s on 4 vCPUs (AMD EPYC).", "r²SCAN single point, 7 runs (11 atoms): from 11 s (432 k-points, light settings) to 37 s (735 k-points, spin-polarised) on 4 vCPUs (AMD EPYC), summing to 2.9 min.", "r²SCAN single point, 15 runs (spin-polarised): from 11 s (11 atoms, 297 k-points, light settings) to 47 s (22 atoms, 384 k-points) on 16 vCPUs (AMD EPYC), summing to 6.4 min.", "r²SCAN relaxation, 5 runs (spin-polarised): from 20 s (11 atoms, 324 k-points, 8 steps) to 55 s (22 atoms, 128 k-points, 7 steps) on 16 vCPUs (AMD EPYC), summing to 3.0 min.", "r²SCAN single point with band energies (22 atoms, 384 k-points, bands at 167 k-points, spin-polarised): 93 s on 16 vCPUs (AMD EPYC).", "Together these used 3.1 vCPU-hours."]}}